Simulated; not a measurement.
{"formula": "Ag6BiF12", "space_group": "P-1", "property": "surface energy and band edges", "of": {"face": "(0 0 1)", "termination": "F, with Ag at 0.12 Å and F at 0.61 Å beneath it as cut"}, "method": {"name": "r²SCAN on a slab, with HSE06 for the band edges that are marked so", "program": "dft", "known_error": "Magnets with a gap are untested, and on ten faces of other crystals ionisation energies were on average 0.8 eV too low in r²SCAN and 0.4 eV off in HSE06, and up to 1.7 and 1.1 too low."}, "notes": ["Those differ slightly, which adds to the error of any difference between the runs, and can by itself fail a check.", "The slab was started in the crystal's magnetic order, and no other was tried at the face.", "The moments are sizes, for each element's outermost atoms, however deep those lie. Each is within a sphere whose radius is about 0.4 of its atom's shortest bond, so a change in that bond at the face changes the value by that alone.", "The cut parts a slightly buckled plane of atoms, and a face that ends in the whole plane can have very different values.", "The cut breaks 10.7 Ag–F (2.08 to 2.55 Å) bonds per nm², besides 7.2 Ag–F (2.69 to 2.73 Å) contacts, for the two new faces together.", "The slab's atoms weren't shaken in DFT, so any distortion that orders the orbitals at the face may have been missed. In our tests with a U on six faces whose ions have a choice of orbitals, shaking lowered two surface energies, by 12 and 23%.", "The slab is bare and stoichiometric. A learned potential (PET-OMat) chose its cut and starting positions, from which r²SCAN relaxed it, with its middle held. A reconstruction may have been missed.", "The remaining notes are on the crystal's structure and ground state.", "r²SCAN can choose the wrong magnetic order, or give one to a crystal that really has none."], "caution": "Some of these results are doubtful; see the notes after them.", "values": {"surface_energy_J_per_m2": 0.28, "ionisation_energy_eV": 6.45, "electron_affinity_eV": 6.19, "ionisation_energy_hse06_eV": 6.79, "electron_affinity_hse06_eV": 5.8, "gap_at_face_eV": 0.26, "tensile_surface_stress_averaged_over_directions_N_per_m": -0.7, "outer_atoms_move_out_from_slab_middle_A": {"F": -0.89}, "moment_within_spheres_of_topmost_atoms_μB": {"Ag": 0.45}, "their_moment_within_spheres_in_the_crystal_μB": {"Ag": 0.51}}, "structure": {"cell": {"a": 6.767, "b": 8.633, "c": 10.451, "alpha": 92.17, "beta": 90.08, "gamma": 106.97}, "sites": [["Ag", "2i", 0.0819, 0.4703, 0.3295], ["Ag", "2i", 0.0925, 0.9916, 0.838], ["Ag", "2i", 0.1887, 0.4027, 0.9823], ["Ag", "2i", 0.1938, 0.8712, 0.4791], ["Ag", "2i", 0.3554, 0.298, 0.6029], ["Ag", "2i", 0.3765, 0.7844, 0.1097], ["Bi", "2i", 0.4542, 0.2133, 0.2365], ["F", "2i", 0.0744, 0.3488, 0.5089], ["F", "2i", 0.0784, 0.5604, 0.143], ["F", "2i", 0.1107, 0.026, 0.612], ["F", "2i", 0.1237, 0.2449, 0.1677], ["F", "2i", 0.1857, 0.944, 0.1808], ["F", "2i", 0.2279, 0.7083, 0.6886], ["F", "2i", 0.2842, 0.2343, 0.8362], ["F", "2i", 0.3143, 0.7211, 0.3578], ["F", "2i", 0.3676, 0.935, 0.892], ["F", "2i", 0.4171, 0.0985, 0.4324], ["F", "2i", 0.44, 0.4305, 0.3469], ["F", "2i", 0.4648, 0.6327, 0.9321]], "relaxed_in": "r²SCAN", "starting_structure": "a calculated one from the Alexandria database", "slab": {"atoms": 152, "thickness_A": 20.9, "surface_cell": {"a": 8.63, "b": 13.53, "gamma": 107.0}}}, "ground_state": {"method": "r²SCAN", "program": "dft", "energy_above_hull_meV_per_atom": 30, "magnetic_order": "antiferromagnetic", "kind_of_order_is_decided_in_this_method": false}, "notes_on_the_results": {"notes": ["The surface stress isn't converged with thickness: a thinner slab gives -0.4 N/m.", "The values leave out spin–orbit coupling, which takes the crystal's gap from 0.26 to 0.25 eV, and can move both band edges.", "Another cut of this face gives 0.29 J/m².", "The remaining notes are on the crystal's structure and ground state.", "The crystal's relaxation began in space group R-3 with 19 atoms in the primitive cell, and didn't keep that symmetry.", "Against the structure on which the magnetic orders were first compared, the lowest one's relaxation strains the crystal by up to 2.0% and shifts atoms by up to 1.49 Å.", "The ground state's band edges weren't searched for again with spin–orbit coupling, so its gap with that may be too wide.", "Without a U, the gap in r²SCAN of a compound with moments on an open d shell can be several times too narrow."]}, "run_times": {"this_property": ["The learned potential PET-OMat, first guess at the structure, which DFT may not use (76 atoms): 19 s on 4 vCPUs (AMD EPYC).", "The learned potential PET-OMat, screening and relaxations of candidate slabs, 6 runs: from 8 s (at most 96 atoms) to 11 min (at most 178 atoms, 7 faces) on 16 vCPUs, summing to 28 min.", "r²SCAN relaxation in a fixed cell, 9 runs (spin-polarised, cell with vacuum): from 2.5 min (76 atoms, 6 k-points, 18 steps) to 17 min (152 atoms, 15 k-points, 8 steps) on 16 vCPUs, summing to 75 min.", "r²SCAN relaxation in a fixed cell (228 atoms, 4 k-points, spin-polarised, cell with vacuum, 8 steps): 11 min on 32 vCPUs (Intel Xeon).", "r²SCAN single point, 15 runs (spin-polarised): from 61 s (76 atoms, 6 k-points, cell with vacuum) to 20 min (152 atoms, 28 k-points, cell with vacuum) on 16 vCPUs, summing to 1.7 h.", "r²SCAN single point with band energies, 6 runs (spin-polarised): from 25 s (76 atoms, 4 k-points, bands at 1 k-point) to 31 min (228 atoms, 9 k-points, bands at 14 k-points, cell with vacuum) on 16 vCPUs (Intel Xeon), summing to 1.7 h.", "HSE06 single point with band energies (76 atoms, 4 k-points, bands at 3 k-points, spin-polarised): 3.0 min on 32 vCPUs (AMD EPYC).", "PBEsol+U single point, 2 runs (76 atoms, 4 k-points, spin-polarised): 19 to 21 s each on 16 vCPUs (AMD EPYC).", "PBEsol+U search for the lowest filling of the orbitals (76 atoms, 4 k-points, spin-polarised, light settings): 63 s on 16 vCPUs (AMD EPYC).", "HSE06 single point with band energies (76 atoms, 4 k-points, bands at 3 k-points, spin-polarised): 61 min on 32 vCPUs (AMD EPYC).", "HSE06 single point, 2 runs (76 atoms, spin-polarised, cell with vacuum): 15 min (6 k-points) and 18 min (4 k-points) on 16 vCPUs.", "r²SCAN relaxation in a fixed cell (152 atoms, 4 k-points, spin-polarised, cell with vacuum, 18 steps): 4.7 h on 32 vCPUs (Intel Xeon).", "Together these used 282 vCPU-hours.", "These runs were for 5 cuts of its faces together."]}}